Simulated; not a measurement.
{"formula": "Sc6PdSe2", "space_group": "Pnma", "property": "relaxed structure and formation energy", "method": {"name": "r²SCAN", "program": "dft", "known_error": "On compounds other than oxides and halides in our tests, it missed measured formation enthalpies by 0.06 eV per atom and volumes by 1.6% on average. Its competing phases and elements may have used any of our builds. Put on one zero, their energies agreed within 0.13 meV per atom in nine of ten, but about one magnetic run in fifty ended in another state."}, "notes": ["A learned potential took the relaxation's first steps, and DFT finished it. No distortion of lower symmetry was looked for, except any that an order of spins or orbitals brings, so the crystal may be unstable against one.", "The hull is built from a list of measured and predicted phases of these elements, in the same method. Most of those were relaxed by a learned potential and then loosely by DFT, which in a few left the potential's cell as it was.", "In our tests the cohesive energies of 22 transition metals missed by 0.4 eV per atom on average, and a compound carries its elements' errors in proportion.", "The states at the Fermi level are averaged over about 0.1 eV.", "A label such as Sc1 counts that element's sites, in the structure's order.", "The formation energy is relative to hcp Sc (ferromagnetic in r²SCAN, unlike the real metal; the moments lower that metal by about 40 meV per Sc atom), fcc Pd (ferromagnetic in r²SCAN, unlike the real metal; the moments lower that metal by about 10 meV per Pd atom) and trigonal Se.", "Our list of phases has no other structure of this formula, so none was compared."], "values": {"formation_energy_eV_per_atom": -1.043, "energy_above_hull_meV_per_atom": 0, "cohesive_energy_eV_per_atom": 4.75, "band_gap_eV": 0.0, "states_at_fermi_level_per_eV_per_atom": 0.83, "unenhanced_sommerfeld_coefficient_mJ_per_K2_per_mol_of_atoms": 1.96, "density_g_per_cm3": 4.72, "volume_Å3_per_atom": 20.89, "magnetic_order": "none", "dimensions_of_bonding": 3, "is_polar": false, "nearest_neighbours_Å": {"Sc–Pd": 2.7, "Sc–Se": 2.72}, "neighbours": {"Sc1": "1 Se at 2.78 Å, 12 Sc at 3.01 to 3.68 Å and 1 Pd at 3.13 Å", "Sc2": "2 Pd at 2.70 Å, 1 Se at 2.85 Å and 11 Sc at 3.09 to 3.68 Å", "Sc3": "3 Se (1 at 2.77 and 2 at 2.81 Å), 2 Pd at 2.78 Å and 9 Sc at 3.20 to 3.78 Å", "Sc4": "4 Se (1 at 2.72, 2 at 2.87 and 1 at 3.03 Å), 9 Sc at 3.19 to 3.68 Å and 1 Pd at 3.34 Å", "Sc5": "4 Se (2 at 2.78 and 2 at 2.79 Å) and 12 Sc at 3.26 to 3.89 Å", "Sc6": "3 Pd (1 at 2.81 and 2 at 2.82 Å), 2 Se at 2.86 Å and 9 Sc at 3.32 to 3.68 Å", "Pd": "9 Sc at 2.70 to 3.34 Å", "Se1": "7 Sc at 2.72 to 2.86 Å", "Se2": "8 Sc at 2.79 to 3.03 Å"}, "shortest_distances_of_other_pairs_Å": {"Pd–Pd": 3.68}, "lowest_mixture_of_other_formulas": [{"formula": "ScSe", "space_group": "P6_3/mmc", "share_of_atoms": 0.444, "formation_energy_eV_per_atom": -1.836, "structure_is_by_analogy": true}, {"formula": "Sc2Pd", "space_group": "Fd-3m", "share_of_atoms": 0.333, "formation_energy_eV_per_atom": -0.662, "structure_is_from": "the Materials Project"}, {"formula": "Sc", "share_of_atoms": 0.222}], "energy_above_that_mixture_meV_per_atom": -7}, "structure": {"cell": {"a": 19.733, "b": 3.682, "c": 10.352}, "sites": [["Sc", "4c", 0.0103, 0.25, 0.1134], ["Sc", "4c", 0.1097, 0.25, 0.8145], ["Sc", "4c", 0.1653, 0.25, 0.5243], ["Sc", "4c", 0.2636, 0.25, 0.2447], ["Sc", "4c", 0.3556, 0.25, 0.5693], ["Sc", "4c", 0.4688, 0.25, 0.8769], ["Pd", "4c", 0.4228, 0.25, 0.1342], ["Se", "4c", 0.126, 0.25, 0.2672], ["Se", "4c", 0.2333, 0.25, 0.9575]], "relaxed_in": "r²SCAN", "before_relaxation": {"source": "a guess, made by putting other elements into another crystal's structure, and relaxing or resizing it with learned potentials", "space_group": "Pnma", "cell": {"a": 19.716, "b": 3.67, "c": 10.355}, "sites": [["Sc", "4c", 0.0131, 0.25, 0.112], ["Sc", "4c", 0.1081, 0.25, 0.8178], ["Sc", "4c", 0.165, 0.25, 0.5233], ["Sc", "4c", 0.2649, 0.25, 0.2443], ["Sc", "4c", 0.3534, 0.25, 0.5692], ["Sc", "4c", 0.4681, 0.25, 0.8756], ["Pd", "4c", 0.423, 0.25, 0.1329], ["Se", "4c", 0.1278, 0.25, 0.2667], ["Se", "4c", 0.2338, 0.25, 0.9541]]}}, "notes_on_the_results": {"notes": ["Through its 1 to 4 Se, each Sc shares a face with 0 to 1 Sc, edges with 0 to 7 Sc, and corners with 6 to 18 Sc (Sc–Se–Sc 68 to 144°). That count leaves out Pd.", "The ScSe in the mixture lies 33 meV per atom below a measured form, which is in space group Fm-3m (COD 1537916).", "The relaxed crystal is itself among the listed phases, one built by analogy with a form of Sc₆PdTe₂.", "No lower state came from starting with parallel or opposed spins."]}, "run_times": {"relaxation_and_ground_state": ["The learned potential PET-MAD, first guess at the structure, which DFT may not use (36 atoms): 16 s on 4 vCPUs (AMD EPYC).", "r²SCAN single point, 23 runs: from 36 s (36 atoms, 120 k-points) to 4.6 min (36 atoms, 72 k-points, spin-polarised, light settings) on 16 vCPUs, summing to 48 min.", "r²SCAN relaxation (36 atoms, 60 k-points, 7 steps): 1.9 min on 16 vCPUs (Intel Xeon).", "r²SCAN single point with band energies (36 atoms, 72 k-points, bands at 83 k-points): 43 s on 16 vCPUs (AMD EPYC).", "Together these used 14 vCPU-hours."]}}